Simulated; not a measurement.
{"formula": "Ca3In2Si3O12", "space_group": "Ia-3d", "property": "point defect", "of": {"defect": "Ca on In's site"}, "method": {"name": "r²SCAN supercell at one k-point, searched from several starting structures in PBEsol, corrected for its size, and set against HSE06's band edges", "program": "VASP 6.6.1, with our DFT code for the band edges and the permittivity, and pydefect 0.10.1 for the correction", "known_error": "This sort of defect wasn't checked systematically, but donors' levels deeper than 0.1 eV were 0.4 eV from measured ones on average, and anion vacancies' 0.6 eV, and localised holes were up to 0.8 eV too deep; formation energies were 0.5 eV off for Schottky and Frenkel pairs, nearly all in halides, and a like calculation of neutral oxygen vacancies was 0.8 eV off."}, "notes": ["This Ca has no valence electron left to give once the defect's charge is −1, so at +1 the further holes are on the host's atoms. Only the nearest neighbours are listed, so longer bonds may be left out. HSE06 often makes so wide a gap too narrow, by a few tenths of an eV or, in the widest, by over 2 eV, so levels may lie further from one edge or both than is given, and one just inside the true gap may be missed. The edges' error also passes into the formation energies of charged states, and of those with a shallow or localised carrier.", "The remaining notes are on the crystal's structure and ground state.", "The gap in r²SCAN is typically 20 to 30% too narrow, by our tests."], "caution": "Some of these results are doubtful; see the notes after them.", "values": {"host_band_gap_eV": 5.66, "stable_charges": [1, 0, -1], "transition_levels": [{"charges": "+1/0", "above_valence_band_eV": null, "below_conduction_band_eV": null}, {"charges": "0/-1", "above_valence_band_eV": 1.47, "below_conduction_band_eV": 4.19, "kind": "hole localised at the defect"}], "formation_energy_with_fermi_level_at_valence_band_top_eV": {"+1": 1.43, "0": 1.79, "-1": 3.26}, "formation_energy_with_fermi_level_in_mid_gap_eV": 0.43, "growth_for_these_energies": {"favours_the_defect": "most", "chemical_potentials_from_elements_at_0_K_eV": {"Ca": -5.78, "In": -3.14}, "in_equilibrium_with": ["O₂ gas at 1000 K and 1 bar", "solid Ca₂SiO₄ from the Materials Project", "solid Ca₈Si₅O₁₈ from the Materials Project"]}, "opposite_growth": {"chemical_potentials_from_elements_at_0_K_eV": {"Ca": -4.24, "In": 0.0}, "in_equilibrium_with": ["elemental In", "solid InO from Alexandria", "solid In₂Si₂O₇ from the Materials Project"], "adds_to_formation_energy_eV": 1.6}, "unpaired_electrons": {"+1": 0, "0": 1, "-1": 0}, "capture_of_a_carrier": {"charge_before": 0, "captures": "electron", "zero_phonon_line_eV": 4.19, "relaxation_energy_eV": 1.36, "mean_phonon_energy_meV": 66, "huang_rhys_factor": 20.5, "classical_barrier_to_nonradiative_capture_eV": 1.48, "emission_peak_if_radiative_eV": 2.84, "emission_width_at_300_K_eV": 0.76}}, "structure": {"cell": {"a": 12.331}, "sites": [["Ca", "24c", 0.125, 0, 0.25], ["In", "16a", 0, 0, 0], ["Si", "24d", 0.375, 0, 0.25], ["O", "96h", 0.0404, 0.0528, 0.6611]], "relaxed_in": "r²SCAN", "starting_structure": "a calculated one from the Materials Project"}, "ground_state": {"method": "r²SCAN", "program": "our DFT code", "energy_above_hull_meV_per_atom": 0, "magnetic_order": "none"}, "notes_on_the_results": {"notes": ["Charges from +3 to −1 were calculated, in a supercell of 80 atoms whose images lie 10.7 Å apart. There, at one mean-value k-point, away from Γ, VASP relaxed 19 defect structures with PBEsol, and then, with r²SCAN, the best at each charge that the defect held. A relaxation stops, often at its first step in the second functional, once it is predicted to gain under 4 meV more in the first or 8 meV in the second, and that gain is counted. One that runs out of steps may have up to 50 meV left. The size correction (after Kumagai and Oba) uses a static permittivity of 9.6.", "Aligned by the mean electrostatic potential, HSE06's valence-band top lies 0.81 eV below r²SCAN's, and its conduction-band bottom 0.27 eV above r²SCAN's, whose gap is 4.59 eV with the supercell's settings. Unless it is said below, a deep level stays put while those edges move, so its depth changes by that edge's shift.", "The level (+1/0) isn't settled, since if the localised hole comes out too deep, it comes out too near the valence band. The crossing (+1/−1) doesn't depend on that, and lies 0.92 eV above the valence-band top. At the level (0/−1) the hole is localised on a single O (one with 3 Ca and 1 Si neighbours). Its energy is taken from the orbital that it empties, in the distorted cell with that orbital filled, since r²SCAN would spread it out, and moves with the valence-band top from r²SCAN to HSE06.", "At a charge of −1, it has 6 O at 2.27 Å, where In had 6 O at 2.15 Å. At a charge of +1, it has 6 O at 2.23 to 2.49 Å, where In had 6 O at 2.15 Å, and 2 O atoms have moved 0.6 to 0.8 Å off their sites, and two O have formed a bond of 1.52 Å. At a charge of 0 the defect has the localised hole. 64% of its orbital is on one O, with 28% in all on two more O nearby. The first O's bond to Si, of 1.62 Å, lengthens by 0.05 Å, and its 3 bonds to Ca, of 2.27 to 2.45 Å, lengthen by between 0.11 and 0.26 Å. The O moves 0.19 Å relative to those neighbours.", "At a charge of 0 the defect can capture an electron from the conduction-band bottom, which frees 4.19 eV. The atoms then move, by 2.3 amu^½ Å in mass-weighted distance, and give 1.36 eV to phonons, so the emission peaks at 2.84 eV. Of that relaxation, 0.39 eV is the correction for the cell's size, mostly for the ions' polarisation beyond it. The motion and its forces are only those within the cell. By the forces that set off that motion, the phonons' mean energy is 66 meV, and so the Huang–Rhys factor is 21. That makes the band 0.71 eV wide at half its height in the cold, and 0.76 eV at 300 K. The two states' parabolas cross 1.5 eV up, which is the classical barrier to capture without light. Any error in HSE06's gap passes into these energies. Stiff modes rule the phonons' mean energy, so the Huang–Rhys factor is a lower bound. In our tests in GaN, this method's emission peaks were 0.15 to 0.9 eV too low.", "By this method a hole also traps itself in the perfect crystal, by 0.88 eV, so no more than the rest of its depth binds it to the defect.", "These numbers aren't settled, and are only for information. Counted from the valence-band top, the runs put the level (+1/0) at 0.36 eV.", "O₂ is taken as no richer than at 1000 K and 1 bar, and all else is at 0 K. With the Fermi level less than 2.40 eV below the conduction-band bottom its energy is below zero, so it would form until it had pushed the Fermi level back."]}, "run_times": {"this_property": ["Our DFT code, r²SCAN single point (80 atoms, 3×3×3 k-mesh): 11 s on 16 vCPUs (AMD EPYC).", "Our DFT code, HSE06 single point (80 atoms, 2×2×2 k-mesh): 2.9 min on 32 vCPUs (AMD EPYC).", "Our DFT code, r²SCAN single point with band energies (80 atoms, 3×3×3 k-mesh, bands at 4 k-points): 12 s on 16 vCPUs (AMD EPYC).", "Our DFT code, r²SCAN DFPT Γ-point phonons, permittivity and Born charges with their ground state (80 atoms, 3×3×3 k-mesh, further k-points of its own for the field's response): 5.4 min on 16 vCPUs (AMD EPYC).", "pydefect, finite-size charge corrections, 23 runs: 2 to 3 s each on 4 vCPUs, summing to 58 s.", "Its runs, timed or not, include those on the perfect crystal, and any on an element, but not those behind its hull of competing phases."]}}